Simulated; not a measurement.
{"formula": "HfTi4Mn", "space_group": "C2/m", "property": "optical response and colour of a metal", "method": {"name": "r²SCAN", "program": "dft", "known_error": "In our tests on 21 metals, its reflectance near 633 nm missed the measured one by 4 percentage points in the median, but by 19 to 28 in copper, TiN and AuAl₂, and in an earlier test by 38 in VN."}, "notes": ["The spectrum is that of independent particles, without local fields or spin–orbit coupling. The free electrons' damping isn't calculated, but taken as 0.1 eV. The transitions between bands are smeared by 0.1 eV, and their lifetimes, which would smooth peaks and dips, are left out.", "A reflectance is a flat surface's at normal incidence, and the colour is that of its mirror reflection in daylight. They and ε are means over polarisations. The film is free-standing and has that mean ε, and the sunlight is AM1.5G. The sphere is far smaller than the wavelength, and a value for a range is a mean over photon energy.", "The lowest plasmon is taken as the first energy at which ε₁ rises through zero with an ε₂ under 2, or under 5 if that zero is sharp. The strongest peak of energy loss can lie far higher. Over 8 eV ε₁ often grazes zero, so the plasmon can be many eV wide, and another zero could have counted. Its energy hasn't been tested against measurement."], "structure": {"cell": {"a": 9.591, "b": 4.476, "c": 5.515, "beta": 122.62}, "sites": [["Hf", "2a", 0, 0, 0], ["Ti", "4i", 0.2843, 0, 0.6385], ["Ti", "4i", 0.3579, 0, 0.2037], ["Mn", "2c", 0, 0, 0.5]], "relaxed_in": "r²SCAN", "starting_structure": "a calculated one from the Alexandria database"}, "values": {"unscreened_plasma_energy_of_free_electrons_eV": 2.75, "least_unscreened_plasma_energy_over_polarisations_eV": 2.42, "polarisation_of_plasmon_and_onset": "in the direction in which the crystal conducts best", "lowest_plasmon_eV": 14.72, "interband_onset_eV": null, "reflectance_percent": {"450 nm": 57, "550 nm": 57, "633 nm": 56, "650 nm": 56}, "permittivity_at_633_nm": {"ε1": 5.6, "ε2": 28}, "interband_ε2": {"0.5 eV": 72, "0.75 eV": 46, "1 eV": 38, "1.25 eV": 37, "1.5 eV": 30, "2 eV": 28, "3 eV": 20, "5 eV": 10}, "colour_CIELAB": {"L*": 80, "a*": -1, "b*": 0, "C*": 1}, "sunlight_absorbed_by_an_opaque_piece_percent": 41, "daylight_through_a_10_nm_film_percent": 16, "width_of_hyperbolic_range_eV": 0.0, "absorption_of_a_small_sphere_in_water_um2_per_um3": {"400 to 700 nm": 10, "700 to 1350 nm": 3.9}, "mean_interband_ε2_from_800_to_2500_nm": 42}, "ground_state": {"method": "r²SCAN", "program": "dft", "energy_above_hull_meV_per_atom": 40, "magnetic_order": "none"}, "notes_on_the_results": {"notes": ["The free electrons' plasma energy is 2.75 eV (3.2 nearly perpendicular to the ab plane, 2.5 along b and 2.4 at 4° from a). The plasmon is given for light polarised in the direction in which the crystal conducts best. That polarisation's ε₁ first rises through zero at 0.41 eV, but with an ε₂ of 62 that is too damped to count as a plasmon. The lowest zero that is sharp, or has little loss, is the plasmon at 14.72 eV.", "For light polarised in the direction in which the crystal conducts best, the ε₂ of the transitions between bands is already over 1 at 0.3 eV, the lowest energy that is looked at, so no onset is given. A clear window, in which it stays under 1 just above the plasmon, is looked for only where the plasmon lies under 5 eV.", "At 633 nm, depending on the polarisation, the reflectance runs from 55 to 58%, a contrast of 3 points.", "The absorption of a small sphere of it in water has no strong, clear peak between 0.5 and 5 eV, but rises to 51 μm² per μm³ by 5 eV. The sphere's plasmon needs ε₁ near −3.5 and a small ε₂.", "From 2.20 eV to 2.66 eV, ε₁ is negative for one polarisation and positive for another, and that is the widest of several such stretches. But to count as hyperbolic it has to be larger in size than ε₂ in both, and no such range is 0.05 eV wide. Within that stretch it comes nearest at 2.52 eV, where ε is −3.3 + 26i along b and 3.5 + 26i nearly perpendicular to the bc plane."]}, "run_times": {"this_property": ["r²SCAN single point with independent-particle optics (6 atoms, 576 k-points, 288-point k-mesh for the optics, 106 bands, k·p interpolation between the k-points): 1.8 min on 4 vCPUs (AMD EPYC)."]}}